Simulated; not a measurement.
{"formula": "AgAl5Te8", "space_group": "F-43m", "property": "spin–orbit splittings at the band edges", "method": {"name": "r²SCAN with spin–orbit coupling", "program": "dft", "known_error": "In our tests on 11 semiconductors with no atom heavier than tellurium, r²SCAN's split-off energies were typically 5% under the measured ones (in Carrier and Wei, arXiv:cond-mat/0403409), while its gaps are usually too narrow, and its spin splittings have had only one test against measurement (Sakano et al., arXiv:1205.3005)."}, "notes": ["The bands, and so the gap, were made self-consistent with spin–orbit coupling, with no atom moved.", "Coordinates of k are in the reciprocal axes of the conventional cell.", "The remaining notes are on the crystal's structure and ground state.", "r²SCAN+rVV10 puts Cu's and Ag's filled d levels too high, so such a compound's gap is typically 0.6 to 1.1 eV too narrow, and can close."], "caution": "The crystal's structure or ground state is in some doubt; see the notes after the results.", "values": {"r²SCAN_gap_without_the_coupling_eV": 0.41, "r²SCAN_gap_with_the_coupling_eV": 0.34, "valence_top_at": "near k = (0.25, 0.25, 0.25)", "conduction_bottom_at": "Γ", "valence_spin_splitting_meV": 3, "conduction_spin_splitting_meV": 0, "conduction_spin_splitting_coefficient_α_eV_Å": "under 0.05"}, "structure": {"cell": {"a": 11.607}, "sites": [["Ag", "4a", 0, 0, 0], ["Al", "4c", 0.25, 0.25, 0.25], ["Al", "16e", 0.6318, 0.6318, 0.6318], ["Te", "16e", 0.3837, 0.3837, 0.3837], ["Te", "16e", 0.8661, 0.8661, 0.8661]], "relaxed_in": "r²SCAN+rVV10", "starting_structure": "a calculated one from the Alexandria database"}, "ground_state": {"method": "r²SCAN+rVV10", "program": "dft", "energy_above_hull_meV_per_atom": 68, "magnetic_order": "none"}, "notes_on_the_results": {"notes": ["Without the coupling, neither edge is a threefold level that lies clear of the other bands, so no split-off energy is given.", "Spins at the valence edge: the band's two branches lie 2.8 meV apart. The edge is a valley away from the k-points at which time reversal makes them meet, so it has no linear coefficient.", "Spins at the conduction edge: the band's two branches lie within 1 meV of each other. Near Γ they have no splitting that is linear in k, or one with a coefficient under 0.05 eV Å.", "The remaining notes are on the crystal's structure and ground state.", "Another structure of this formula, one built by analogy with a form of AgIn₅Te₈, in space group C2, lies 66 meV per atom below the crystal."]}, "run_times": {"this_property": ["r²SCAN single point, 2 runs (14 atoms): 13 s (3×3×3 k-mesh) and 22 s (5×5×5 k-mesh) on 4 vCPUs (Intel Xeon).", "r²SCAN single point with band energies, 3 runs (14 atoms, 4×4×4 k-mesh): from 27 s (bands at 11 k-points) to 44 s (bands at 33 k-points) on 4 vCPUs (Intel Xeon), summing to 1.9 min.", "r²SCAN+SOC single point with band energies (14 atoms, 4×4×4 k-mesh, with a search for the band edges over many further k-points): 55 s on 16 vCPUs (Intel Xeon).", "Together these used 25 vCPU-minutes."]}}